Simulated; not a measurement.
{"reaction": "SnCl2(NH2Me) → SnCl2 + MeNH2", "what": "Loss of NH2Me from dichloro(methylamine)tin as a neutral molecule, in the gas", "ligands": {"NH2Me": "methylamine"}, "about": "Each species is calculated as one uncharged molecule in vacuum, in its lowest form found, whatever its form in a real solid, liquid or vapour. Molecules are chosen to fill series, and some have never been made.", "series": ["Loss of NH2Me from MCl2(NH2Me) as a neutral molecule, in the gas", "Loss of L from SnCl2L as a neutral molecule, in the gas"], "method": {"program": "The DFT code, in Gaussian basis sets, with all electrons and scalar relativity (X2C).", "structures": "Shapes, conformers and spins were searched with the learned potential OrbMol-v2. The lowest few of each spin were then relaxed in PBE0-D3(BJ), which also gave the harmonic vibrations. That used x2c-TZVPPall on C and H, and the energies' basis on other atoms.", "energies": "Single points on those structures, each with a search for lower electronic states, in x2c-TZVPPall (quadruple zeta from K on) with added diffuse functions, and with no counterpoise correction. Open shells are unrestricted, and so is a singlet where that lowers it. Each species has the spin that is lowest in ωB97M-V, which is the main method. ωB97M(2) is a double hybrid.", "CCSD(T)": "On restricted Hartree–Fock orbitals, in x2c-TZVPPall, plus MP2's change on going to x2c-QZVPPall with added diffuse functions. Hf to Hg instead have cc-pwCVTZ-PP and cc-pwCVQZ-PP, with core potentials. The valence is correlated, with any shells just under it, and the rest is frozen. It isn't extrapolated to a complete basis.", "thermal_terms": "An ideal gas at 1 bar, of rigid rotors with PBE0-D3(BJ)'s unscaled harmonic vibrations. The entropy of modes under about 100 cm⁻¹ is damped by Grimme's formula. Only one conformer counts, so entropies and free energies of floppy molecules are rough. All the methods share these terms, and the spin–orbit shift.", "charges_and_bond_orders": "Intrinsic charges and spin populations come from the DFT code's own form of intrinsic atomic orbitals, and bond orders are Wiberg–Mayer indices in similar orbitals.", "spin_orbit_coupling": "Its shift is that of self-consistent two-component PBE0, in a triple-zeta basis with spin–orbit core potentials on heavy atoms. A light degenerate radical has its first-order lowering instead, and a free F, Cl or Br atom has its hydride's shift plus that lowering (an atom's from the DFT code's built-in PBE atom)."}, "check_against_measurements": "This reaction counts as unchecked, as the check had too few cases like it. On 25 measured binding enthalpies of neutral ligands (mostly CO on transition metals, and amines and ethers on group 13), ωB97M-V is off by a mean of 13 kJ/mol (12%), and misses the marks that were set beforehand.", "check_of_the_search": "Of 139 random reactions that were searched again, with 2.5 times the effort and other random starts, 0 of 263 species and 2 of 32 saddles came out over 4 kJ/mol lower. The largest fall in a barrier was 41 kJ/mol (13%). The reaction enthalpies moved by a mean of 0.1 kJ/mol (0.04%). That leaves out 1 whose repeat hadn't ended.", "products_less_reactants": {"enthalpy_at_298_K_kJ_per_mol": {"ωB97M-V": 104.6, "PBE0-D3(BJ)": 104.9, "r²SCAN-D4": 107.2, "ωB97M(2)": 105.3, "CCSD(T)": 103.2}, "agreement": "The 5 values agree on its sign. They span 4 kJ/mol, or 4% of ωB97M-V's.", "its_parts_kJ_per_mol": {"ωB97M-V electronic energy": 113.4, "spin–orbit shift": -0.3, "PBE0-D3(BJ) zero-point energy": -9.0, "heating to 298 K": 0.5}, "PBE0-D3(BJ)_entropy_at_298_K_J_per_mol_K": 150, "ωB97M-V_Gibbs_energy_at_1_bar_kJ_per_mol": {"298 K": 60, "500 K": 28, "700 K": -3}, "D3(BJ)_dispersion's_part_of_PBE0's_value_kJ_per_mol": 11.9}, "the_broken_bond_in_PBE0-D3(BJ)": {"ligand": "NH2Me", "distances_Å": {"Sn–N": 2.351}, "bond_order": 0.44, "relaxed_force_constant_N_per_m": 81, "ligand's_intrinsic_charge_e": 0.24, "ligand's_Bader_charge_e": 0.13, "electronic_energy_to_part_the_unrelaxed_fragments_kJ_per_mol": 119, "their_relaxation_afterwards_kJ_per_mol": {"the rest": -4, "the ligand": -1}}, "ceilings_on_the_rate": {"method": "A rough ceiling, as no path was searched: the equilibrium constant, times the rate at which the two products would rejoin if every collision of hard spheres 5 Å across did so, and at most kT/h. A barrier to rejoining, a change of spin or the need to line up makes the real rate lower, perhaps by powers of ten. It's the forward rate alone, in the high-pressure limit, so a small molecule at a reactor's pressure can be far slower, and a surface far faster. The rates aren't checked against measurements, and an error of 10 kJ/mol changes one 8-fold at 300 °C. The methods share their entropies, whose error can be tenfold too, and isn't in the spread.", "200 °C": {"log10_of_the_rate_per_s": {"ωB97M-V": 6.3, "PBE0-D3(BJ)": 6.2, "r²SCAN-D4": 6.0, "ωB97M(2)": 6.2, "CCSD(T)": 6.4}, "spread_across_methods_in_powers_of_ten": 0.4, "in_ωB97M-V": {"set_by": "the products' parting", "ΔH_kJ_per_mol": 103, "log10_of_the_prefactor_of_exp(−ΔH/RT)_per_s": 17.6}}, "300 °C": {"log10_of_the_rate_per_s": {"ωB97M-V": 8.3, "PBE0-D3(BJ)": 8.3, "r²SCAN-D4": 8.1, "ωB97M(2)": 8.2, "CCSD(T)": 8.4}, "spread_across_methods_in_powers_of_ten": 0.4, "in_ωB97M-V": {"set_by": "the products' parting", "ΔH_kJ_per_mol": 101, "log10_of_the_prefactor_of_exp(−ΔH/RT)_per_s": 17.5}}, "400 °C": {"log10_of_the_rate_per_s": {"ωB97M-V": 9.7, "PBE0-D3(BJ)": 9.7, "r²SCAN-D4": 9.5, "ωB97M(2)": 9.6, "CCSD(T)": 9.8}, "spread_across_methods_in_powers_of_ten": 0.3, "in_ωB97M-V": {"set_by": "the products' parting", "ΔH_kJ_per_mol": 100, "log10_of_the_prefactor_of_exp(−ΔH/RT)_per_s": 17.4}}}, "species": [{"species": "SnCl2(NH2Me)", "name": "dichloro(methylamine)tin", "formula": "CH5Cl2NSn", "spin": "singlet", "starts_relaxed": {"by the learned potential": 40, "by DFT, until clearly higher": 3}, "in_PBE0-D3(BJ)": {"bonds_to_the_centre": [{"ligand": "Cl", "count": 2, "distances_Å": {"Sn–Cl": 2.422}, "bond_order": 0.79, "relaxed_force_constant_N_per_m": 148, "ligand's_intrinsic_charge_e": -0.47}, {"ligand": "NH2Me", "count": 1, "distances_Å": {"Sn–N": 2.351}, "bond_order": 0.44, "relaxed_force_constant_N_per_m": 81, "ligand's_intrinsic_charge_e": 0.24}], "angles_degrees": {"Cl–Sn–Cl": [98], "Cl–Sn–N": [82, 83]}, "centre's_charge_e": {"intrinsic": 0.7, "Bader": 1.19}, "dipole_moment_D": 5.79, "highest_filled_level_eV": -7.12, "orbital_gap_eV": 5.81, "zero_point_energy_kJ_per_mol": 182.5, "entropy_at_298_K_J_per_mol_K": 396, "strongest_harmonic_infrared_bands_[cm⁻¹,km/mol]": [[307, 124], [349, 30], [1028, 84], [1065, 32], [3060, 31]], "atoms_Å": "Sn 0.000 0.000 0.000; Cl 1.469 -1.308 -1.413; Cl -1.481 0.816 -1.730; C 2.683 1.894 -0.162; N 1.343 1.782 -0.741; H 3.193 0.939 -0.287; H 3.275 2.678 -0.638; H 2.602 2.111 0.902; H 1.389 1.547 -1.728; H 0.822 2.649 -0.672"}}, {"species": "SnCl2", "name": "tin dichloride", "formula": "Cl2Sn", "spin": "singlet", "spins_tried": ["singlet", "triplet"], "starts_relaxed": {"by the learned potential": 14, "by DFT, until clearly higher": 6}, "in_PBE0-D3(BJ)": {"bonds_to_the_centre": [{"ligand": "Cl", "count": 2, "distances_Å": {"Sn–Cl": 2.364}, "bond_order": 0.95, "relaxed_force_constant_N_per_m": 193, "ligand's_intrinsic_charge_e": -0.39}], "angles_degrees": {"Cl–Sn–Cl": [98]}, "centre's_charge_e": {"intrinsic": 0.79, "Bader": 1.21}, "dipole_moment_D": 3.18, "highest_filled_level_eV": -8.05, "orbital_gap_eV": 4.89, "zero_point_energy_kJ_per_mol": 4.9, "entropy_at_298_K_J_per_mol_K": 305, "strongest_harmonic_infrared_bands_[cm⁻¹,km/mol]": [[120, 3], [339, 99], [357, 48]], "atoms_Å": "Sn 0.000 0.000 0.000; Cl -2.146 -0.925 0.359; Cl 0.854 -1.678 -1.430"}}, {"species": "MeNH2", "name": "methylamine", "formula": "CH5N", "smiles": "CN", "spin": "singlet"}], "run_times": ["search over shapes, conformers and spins, with the learned potential OrbMol-v2, 3 runs (3 to 10 atoms): 10 to 61 s each on 4 vCPUs (AMD EPYC, Intel Xeon).", "PBE0-D3(BJ) relaxations and vibrations, in the DFT code, 3 runs (3 to 10 atoms): 18 to 241 s each on 4 vCPUs (AMD EPYC).", "single points in four functionals, with PBE0's charges and bond orders, in the DFT code, 3 runs (3 to 10 atoms): 11 to 87 s each on 4 vCPUs (AMD EPYC).", "PBE0 single points without and with spin–orbit coupling, in the DFT code, 3 runs (3 to 10 atoms): 3 to 12 s each on 4 vCPUs (AMD EPYC).", "CCSD(T) in a triple-zeta basis, and MP2 in a quadruple-zeta one, in the DFT code (10 atoms): 44 s on 16 vCPUs (AMD EPYC).", "CCSD(T) in a triple-zeta basis, and MP2 in a quadruple-zeta one, in the DFT code (3 atoms): 8 s on 8 vCPUs (AMD EPYC).", "CCSD(T) in a triple-zeta basis, and MP2 in a quadruple-zeta one, in the DFT code (7 atoms): 5 s on 4 vCPUs (AMD EPYC).", "PBE0-D3(BJ) single points of the two unrelaxed fragments, in the DFT code (3 atoms): 6 s on 4 vCPUs (AMD EPYC)."]}